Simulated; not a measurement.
{"subject": "4H-SiC with Cd on 1.56% of the Si sites (7.6×10²⁰ cm⁻³)", "series": ["Dopants on 1.56% of the Si sites of 4H-SiC (7.6×10²⁰ cm⁻³)", "Cd on Si in 4H-SiC"], "host": {"name": "4H-SiC", "space_group": "P6_3mc", "conventional_vectors_ang": {"a": [1.539, -2.665, 0.0], "b": [-3.078, 0.0, 0.0], "c": [0.0, 0.0, -10.077]}, "about": "Its lattice was relaxed beforehand in our DFT code, with r²SCAN.", "conduction_edge_at": "M", "valence_edge_at": "Γ"}, "cell": {"about": "One neutral dopant in a periodic cell with the undoped lattice, so the dopants form an ordered array, all of them substitutional, with no pairs, clusters or compensating defects. It doesn't show whether so much can be dissolved, or how much of it would be active in a real sample. In particular, one neutral dopant can't form a negative DX centre by taking another's electron.", "formula": "Si63C64Cd", "nearest_dopants_apart_ang": 10.1, "vectors_ang": [[0.0, 0.0, 10.077], [12.311, 0.0, 0.0], [-6.156, 10.662, 0.0]]}, "structure": {"method": "r²SCAN in VASP 6.6.1 (our patched build), on a k-mesh of 3×3×3, through Γ, with our own optimiser. PBEsol first relaxed 12 starts with no symmetry in a cell of 72 atoms: the dopant on each of the 2 distinct sites, and on the best one or two, with its neighbours moved out or in, with a bond broken in either of two ways, and shaken. r²SCAN then relaxed the lowest few there, each with the symmetry that it nearly had, and the best once more with no symmetry and a bond stretched. The lowest, and up to three others that might be lower at this concentration, were then relaxed in this cell. A form with less symmetry is taken only if it's lower by about 0.03 eV. In r²SCAN, a dopant whose valence differs from the replaced atom's began with a moment, and unless one is given lost it, or was lower without it. A hybrid's own relaxation, which wasn't run, might trap a carrier that this leaves free. On a k-mesh of 4×4×4, shifted off Γ, the best form's forces were large, so it was relaxed again there. The other forms' energies are from before that, on the first mesh.", "site": "Si 2a, beside 4 C (quasi-cubic)", "point_group": "3m", "keeps_the_site's_symmetry": true, "dopant's_move_ang": 0.02, "bonds_ang": ["C 2.150", "C 2.165", "C 2.165", "C 2.165"], "moment_bohr_magnetons": 2.0, "the_replaced_atom's_bonds_ang": ["C 1.883", "C 1.883", "C 1.883", "C 1.889"], "atoms_near_the_dopant_ang": ["Cd 0.000 0.000 0.000", "C 0.000 0.000 2.150", "C 0.000 -2.037 -0.735", "C -1.764 1.018 -0.735", "C 1.764 1.018 -0.735", "Si -1.556 -0.898 2.536", "Si 1.556 -0.898 2.536", "Si 0.000 1.797 2.536", "Si -1.554 2.694 -0.021", "Si 1.556 -2.693 -0.021", "Si 3.111 -0.001 -0.021", "Si 1.554 2.694 -0.021", "Si -3.111 -0.001 -0.021", "Si -1.556 -2.693 -0.021", "Si 0.000 -1.813 -2.566", "Si -1.570 0.907 -2.566", "Si 1.570 0.907 -2.566", "C 0.000 0.000 -3.148", "C -1.538 2.668 1.869", "C 1.541 -2.666 1.869", "C 3.079 -0.001 1.869", "C 1.539 2.668 1.869", "C -3.079 -0.001 1.869", "C -1.541 -2.666 1.869", "C 3.080 -1.778 -0.652", "C 0.000 3.556 -0.652", "C -3.080 -1.778 -0.652"], "other_forms": [{"energy_over_it_eV": 0.05, "site": "Si 2b, beside 4 C (hexagonal)", "point_group": "3m", "keeps_the_site's_symmetry": true, "dopant's_move_ang": 0.02, "bonds_ang": ["C 2.141", "C 2.141", "C 2.141", "C 2.211"], "moment_bohr_magnetons": 0.59}], "notes": ["Another site or form lies close, and the other methods might prefer it."]}, "lattice_strain": {"method": "r²SCAN in VASP 6.6.1 (our patched build): the doped cell's stress, less the undoped cell's and corrected for the plane waves' cutoff and the forces left on its atoms, over the host's stiffness. This is the strain that would free the cell, to first order, averaged over the dopant's orientations. It includes the free carriers' own effect. The bands below are at the undoped lattice, and the gap's further change is the undoped host's under this strain, in r²SCAN.", "known_error": "Against measured lattices, for 17 dopants in Si, Ge, diamond, GaAs, GaSb and two oxides, the median error in the strain over the dopants' density was 0.25 Å³, or 9%, with every sign right, which passed our check. In those oxides, Nb's in SrTiO₃ was 1% too large, and Sn's in In₂O₃ 37% too small. It has no layered host.", "mean_linear_strain_percent": 0.268, "by_axis_percent": {"across c": 0.254, "along c": 0.295}, "linear_strain_over_the_dopants'_density_ang3": 3.55, "gap's_further_change_eV": -0.006}, "bands": {"method": "Each method is a self-consistent run in VASP 6.6.1 (our patched build) on the structure above, with a Gaussian smearing of 0.08 eV and no spin–orbit coupling. Our own script unfolds its orbitals by projecting them on the host's Bloch states. A doped cell's band edge is where most of the weight of the host's edge state has gone, so the dopant's own states may lie in the gap beyond it. Where the dopant splits degenerate states, an edge or valley is the mean of those that fold onto one k-point of the cell. Changes are from the same cell with no dopant, and an edge's own shift is against the mean potential at the cores of the host's atoms beyond the dopant's neighbours. A share on an atom is that of the weight within all the atoms' spheres. Carriers count as free where over half of their orbital (or 35%, if that gives a whole number of them) lies on the host's few states nearest the edge, or nearly all on its nearest dozen, and the edge itself holds some. Two filled orbitals that share one such state evenly count as one. The plane waves reach 430 eV, with the PAW files C_GW, Cd_GW and Si_GW. Levels are from the doped cell's valence edge, and their ranges are over the k-points that were run. The dopant's own are the states with over a quarter of their weight on it, within the energies that were looked at. For these levels, an edge that isn't well defined is taken as the undoped cell's, aligned by the potential at the cores, or, in a cell with no free carriers or partly filled band, as its lowest empty level, if that is higher.", "known_error": "Which of a dopant's carriers are bound, and its own levels, weren't checked against measurements, and one dopant in a cell can't be a mixture of charge states. Mo on 6.25% of In₂O₃'s In sites has no free electrons here in HSE06, though measured Mo-doped films have 2 to 5×10²⁰ cm⁻³. In our tests on F in ZnO and Al in Si, a cutoff of 620 eV with finer grids moved the meta-GGAs' change of gap, Fermi level and mass by at most 1%. For Al in 54 atoms of Si, a finer k-mesh moved HSE06's by 3%, 1% and under 1%. The array's shape matters. For 147 dopants in two shapes of cell, scaled to one concentration, r²SCAN's change of gap differed by a median of 0.012 eV (28% of it), and for one in ten by over 0.04 eV, or more than its own size.", "HSE06, a screened hybrid": {"k_mesh": "2×2×2, shifted off Γ", "spin": "It was started with a moment, and the array's moments are all parallel. An edge's level is the two spins' mean.", "outcome": "It gives no free carriers to the host's bands. The Fermi level lies in a partly filled band of the dopant's own making.", "moment_bohr_magnetons": {"cell": 2.0, "in_the_dopant's_sphere": 0.19, "in_its_neighbours'": 0.69}, "undoped_gap_eV": 3.136, "gap_change_eV": 0.011, "conduction_edge": {"shift_eV": 0.042, "weight_kept_percent": 98, "on_the_dopant_percent": 0.9, "split_in_the_minority_spin_between": [{"shift_eV": 0.014, "weight_percent": 63}, {"shift_eV": 0.091, "weight_percent": 32}], "minority_spin_over_majority_eV": 0.007}, "valence_edge": {"shift_eV": 0.032, "weight_kept_percent": 51, "on_the_dopant_percent": 4.7, "split_in_the_majority_spin_between": [{"shift_eV": -0.182, "weight_percent": 45}, {"shift_eV": 0.15, "weight_percent": 51}], "minority_spin_over_majority_eV": -0.236}, "impurity_bands_in_the_gap": [{"spin": "minority", "range_at_its_few_k_points_eV": [0.46, 0.85], "on_the_dopant_percent": 20, "on_its_neighbours_percent": 42, "can_hold_electrons": 1}, {"spin": "minority", "range_at_its_few_k_points_eV": [0.8, 1.01], "on_the_dopant_percent": 18, "on_its_neighbours_percent": 39, "can_hold_electrons": 2}], "energies_looked_at_eV": [-1.1, 6.6], "notes": ["Its k-mesh is too coarse to give a wide band's mean level or filling, and may part one such band into several entries."]}, "r²SCAN, a meta-GGA": {"k_mesh": "4×4×4, shifted off Γ", "spin": "It was started with a moment, and the array's moments are all parallel. An edge's level is the two spins' mean.", "outcome": "It gives no free carriers to the host's bands. The Fermi level lies in a partly filled band of the dopant's own making.", "moment_bohr_magnetons": {"cell": 2.0, "in_the_dopant's_sphere": 0.18, "in_its_neighbours'": 0.67}, "undoped_gap_eV": 2.605, "conduction_edge": {"shift_eV": 0.044, "weight_kept_percent": 97, "on_the_dopant_percent": 0.9, "split_in_the_minority_spin_between": [{"shift_eV": 0.014, "weight_percent": 63}, {"shift_eV": 0.095, "weight_percent": 32}], "minority_spin_over_majority_eV": 0.007}, "valence_edge": {"note": "It isn't well defined, since the dopant spreads its weight over levels that lie well apart.", "split_in_the_majority_spin_between": [{"shift_eV": -0.168, "weight_percent": 48}, {"shift_eV": 0.16, "weight_percent": 49}]}, "impurity_bands_in_the_gap": [{"spin": "majority", "mean_eV": 0.07, "range_eV": [0.0, 0.16], "filled_percent": 100, "on_the_dopant_percent": 12, "on_its_neighbours_percent": 30, "can_hold_electrons": 1}, {"spin": "minority", "mean_eV": 0.48, "range_eV": [0.2, 0.7], "filled_percent": 33, "on_the_dopant_percent": 18, "on_its_neighbours_percent": 38, "can_hold_electrons": 3}], "energies_looked_at_eV": [-1.2, 6.1]}, "TASK, a meta-GGA made for band gaps": {"k_mesh": "4×4×4, shifted off Γ", "spin": "It was started with a moment, and the array's moments are all parallel. An edge's level is the two spins' mean.", "outcome": "It gives no free carriers to the host's bands. The Fermi level lies in a partly filled band of the dopant's own making.", "moment_bohr_magnetons": {"cell": 2.0, "in_the_dopant's_sphere": 0.19, "in_its_neighbours'": 0.7}, "undoped_gap_eV": 2.955, "conduction_edge": {"shift_eV": 0.048, "weight_kept_percent": 98, "on_the_dopant_percent": 1.0, "split_in_the_minority_spin_between": [{"shift_eV": 0.018, "weight_percent": 64}, {"shift_eV": 0.102, "weight_percent": 32}], "minority_spin_over_majority_eV": 0.007}, "valence_edge": {"note": "It isn't well defined, since the dopant spreads its weight over levels that lie well apart.", "split_in_the_majority_spin_between": [{"shift_eV": -0.17, "weight_percent": 51}, {"shift_eV": 0.179, "weight_percent": 45}]}, "impurity_bands_in_the_gap": [{"spin": "majority", "mean_eV": 0.09, "range_eV": [0.01, 0.18], "filled_percent": 100, "on_the_dopant_percent": 12, "on_its_neighbours_percent": 30, "can_hold_electrons": 1}, {"spin": "minority", "mean_eV": 0.49, "range_eV": [0.2, 0.72], "filled_percent": 33, "on_the_dopant_percent": 18, "on_its_neighbours_percent": 38, "can_hold_electrons": 3}], "energies_looked_at_eV": [-1.3, 6.5]}, "LAK, a meta-GGA made for gaps and bonding": {"k_mesh": "4×4×4, shifted off Γ", "spin": "It was started with a moment, and the array's moments are all parallel. An edge's level is the two spins' mean.", "outcome": "It gives no free carriers to the host's bands. The Fermi level lies in a partly filled band of the dopant's own making.", "moment_bohr_magnetons": {"cell": 2.0, "in_the_dopant's_sphere": 0.2, "in_its_neighbours'": 0.69}, "undoped_gap_eV": 3.008, "conduction_edge": {"shift_eV": 0.04, "weight_kept_percent": 98, "on_the_dopant_percent": 0.9, "split_in_the_minority_spin_between": [{"shift_eV": 0.009, "weight_percent": 63}, {"shift_eV": 0.091, "weight_percent": 32}], "minority_spin_over_majority_eV": 0.003}, "valence_edge": {"note": "It isn't well defined, since the dopant spreads its weight over levels that lie well apart.", "split_in_the_majority_spin_between": [{"shift_eV": -0.155, "weight_percent": 56}, {"shift_eV": 0.208, "weight_percent": 41}]}, "impurity_bands_in_the_gap": [{"spin": "majority", "mean_eV": 0.13, "range_eV": [0.06, 0.21], "filled_percent": 100, "on_the_dopant_percent": 13, "on_its_neighbours_percent": 32, "can_hold_electrons": 1}, {"spin": "minority", "mean_eV": 0.58, "range_eV": [0.31, 0.78], "filled_percent": 33, "on_the_dopant_percent": 19, "on_its_neighbours_percent": 40, "can_hold_electrons": 3}], "energies_looked_at_eV": [-1.2, 6.5]}, "agreement": "The methods agree on the number of free carriers."}, "run_times": ["PBEsol relaxation of a doped cell in VASP, 12 runs (72 atoms): 265 to 502 s each on 8 vCPUs (AMD EPYC, Intel Xeon).", "r²SCAN relaxation of a doped cell in VASP, 6 runs (72 to 128 atoms): 855 to 8,409 s each on 32 vCPUs (AMD EPYC, Intel Xeon).", "r²SCAN stress of the doped cell in VASP, 2 runs (128 atoms): 1,939 to 2,014 s each on 32 vCPUs (AMD EPYC).", "r²SCAN stress of the undoped cell in VASP (128 atoms): 677 s on 32 vCPUs (AMD EPYC).", "r²SCAN bands of the doped cell in VASP (128 atoms): 1,621 s on 32 vCPUs (AMD EPYC).", "r²SCAN bands of the undoped cell in VASP (128 atoms): 928 s on 32 vCPUs (AMD EPYC).", "TASK bands of the doped cell in VASP (128 atoms): 1,945 s on 32 vCPUs (AMD EPYC).", "TASK bands of the undoped cell in VASP (128 atoms): 501 s on 32 vCPUs (Intel Xeon).", "LAK bands of the doped cell in VASP (128 atoms): 1,981 s on 32 vCPUs (AMD EPYC).", "LAK bands of the undoped cell in VASP (128 atoms): 839 s on 32 vCPUs (AMD EPYC).", "HSE06 bands of the doped cell in VASP (128 atoms): 17,279 s on 32 vCPUs (AMD EPYC).", "HSE06 bands of the undoped cell in VASP (128 atoms): 6,507 s on 32 vCPUs (AMD EPYC)."]}